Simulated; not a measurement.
{"material": "amorphous SiO₂/largely crystalline HfO₂ with an oxide layer of 50% Ge and 50% La", "family": "dipole layers between amorphous silica and largely crystalline hafnia", "design": {"dopant": "Ge", "codopant": "La", "share": 50}, "added_cations_1e14_per_cm2": {"Ge": 3.63, "La": 3.63}, "method": "Learned potentials made this structure. NEP89 quenched the two films, and PET-MAD relaxed them, and then, with every mass set to 25 u, melted the middle of the stack at 5000 K, held it at 3200 K for 4.5 ps, cooled it to 1400 K in 9 ps and then to 100 K, and relaxed it. r²SCAN at 500 eV (PAW, Γ point, dipole correction) then relaxed it for up to 12 steps, towards 0.12 eV/Å. Atoms tagged 0 stayed where the potentials put them, and those tagged 2 moved as one body. The undoped stacks' and crystalline oxides' values were calculated beforehand in the DFT code, with the same PAW files. A threshold shift is the vacuum step of a blank, which is the same stack with a layer of HfO₂, less this stack's.", "check_against_measurements": "This method missed its check: for six elements, differences between mean shifts were 0.32 V off, where 0.25 was allowed and predicting no change gives 0.44. That supports a large change's direction, and not its size. The other quantities are unchecked. No measured shift was compared for Ge.", "limits": "There is no silicon channel, gate metal or fixed charge, and the layer was put at the interface by hand. The potentials have no explicit long-range electrostatics. PET-MAD's energies favour large dipoles more than r²SCAN's do, so it probably exaggerates differences between layers. The slab's free faces can set its gap. The melt's height is fixed by an assumed volume for each oxide, which the added thickness mostly repeats.", "note": "This is one small glass. Its step scatters from glass to glass by 0.6 to 1.2 V, depending on the layer, so only the mean of many is a prediction. A state's shares are as the DFT code divides it among the atoms, and another division would give other shares.", "zero_of_the_shifts": "The blank only adds HfO₂ to HfO₂, which should shift nothing, yet its vacuum step lies 0.26 ± 0.05 V from that of the stack with no layer, for an unknown cause. So the zero of these shifts is unsure by about that much, and those from the blank were mostly more negative than the measured ones.", "threshold_shift_of_all_cells_V": {"mean": -0.325, "standard_error": 0.071, "cells": 128, "mean_from_the_stack_with_no_layer": -0.06}, "r2SCAN": {"vacuum_step_hafnia_less_silica_eV": -1.214, "slab_gap_eV": 4.143, "highest_filled_state_shares": {"O": 0.95, "Si": 0.0, "Hf": 0.03, "La": 0.01, "Ge": 0.01}, "lowest_empty_state_shares": {"O": 0.4, "Si": 0.0, "Hf": 0.59, "La": 0.01, "Ge": 0.0}, "threshold_shift_V": -0.476, "largest_force_left_eV_per_angstrom": 0.119, "dopants": {"Ge": {"effective_coordination_number": 4.08, "oxygen_bond_angstrom": 1.775, "share_of_its_oxygens_on_Si": 0.38, "share_of_its_oxygens_on_Hf": 0.31}, "La": {"effective_coordination_number": 5.61, "oxygen_bond_angstrom": 2.48, "share_of_its_oxygens_on_Si": 0.21, "share_of_its_oxygens_on_Hf": 0.68}}, "Si_O_Si_bridges": 42, "oxygens_on_one_Si": 12, "O_O_bonds": 0}, "structure_from_the_learned_potentials": {"cell_angstrom": [10.5, 10.5, 29.0], "elements": "O O O O O O O O O Si O O Si Si O Si Si Si O O O O O O O Si O O O O O Si O O O O O O O O O O Si Si Si O Si O O O Si O O O Si Si O O Si Si Si O Si O Si Si O O Si O Si Si O Hf O O O O O O O Hf Hf O O O Hf Hf O Hf O O O Hf Hf O Hf O O O Hf O O O O O O Hf O O O O Hf O O Hf O Hf Hf O O O O Hf O Hf O O O O O Hf O Hf Hf O Hf Hf O Hf O Hf O O O La O O O La Ge O O Ge O O La O O Ge O La O O O Ge", "tags": "1001000100101011101011011101100011011110001100100000001011101111101100002221211212211121211222111111121212112122211111221221121112222212212221221111111111111111111111", "positions_angstrom": [[2.125, 2.397, 10.033], [7.977, 2.748, 6.794], [0.426, 9.484, 7.377], [9.245, 8.293, 13.807], [2.584, 2.646, 5.667], [4.185, 0.449, 6.128], [9.515, 9.741, 5.19], [1.427, 1.434, 12.394], [2.039, 4.202, 7.693], [7.746, 1.691, 7.99], [0.581, 9.552, 12.656], [6.371, 1.012, 7.533], [2.522, 0.972, 9.39], [0.568, 9.525, 5.75], [6.247, 10.31, 12.832], [5.32, 5.165, 9.661], [3.326, 3.688, 14.979], [9.56, 9.828, 8.164], [4.832, 8.652, 10.539], [1.297, 8.131, 5.253], [8.916, 6.248, 9.834], [4.074, 0.608, 9.582], [8.597, 4.931, 5.553], [1.201, 6.155, 9.527], [7.831, 2.283, 9.577], [1.187, 2.647, 11.331], [0.085, 3.268, 6.165], [0.025, 7.245, 11.553], [6.013, 6.376, 10.478], [8.351, 9.051, 7.409], [9.152, 0.88, 7.994], [5.559, 10.349, 6.786], [3.182, 9.875, 12.61], [1.774, 4.039, 11.909], [2.138, 6.81, 7.428], [1.742, 10.366, 10.329], [9.911, 8.692, 9.423], [6.49, 0.065, 10.098], [2.515, 5.152, 14.974], [9.245, 4.48, 8.137], [2.243, 1.184, 7.819], [7.773, 6.522, 7.504], [10.321, 7.116, 9.942], [2.615, 6.546, 14.103], [9.147, 3.828, 6.628], [1.614, 5.299, 5.37], [7.169, 10.142, 11.514], [8.038, 7.598, 5.167], [1.598, 0.23, 5.417], [6.657, 4.666, 8.764], [1.607, 3.85, 6.175], [4.051, 5.562, 8.687], [10.165, 6.702, 6.533], [6.602, 9.758, 5.646], [8.559, 2.204, 11.057], [1.216, 6.734, 6.093], [4.063, 3.602, 13.511], [3.441, 7.706, 14.886], [5.122, 9.892, 9.539], [2.69, 1.112, 6.25], [5.947, 7.732, 11.325], [3.229, 6.163, 12.638], [0.074, 8.021, 12.939], [1.107, 7.213, 13.963], [1.809, 10.388, 11.988], [8.066, 5.465, 8.684], [4.604, 4.228, 10.815], [8.492, 0.614, 11.618], [8.619, 6.443, 6.131], [5.19, 9.317, 8.018], [2.451, 5.576, 8.441], [8.099, 9.102, 5.797], [5.638, 3.973, 22.016], [4.169, 7.473, 23.403], [2.873, 2.226, 23.778], [2.786, 6.875, 17.492], [5.315, 9.223, 23.828], [7.94, 4.047, 17.52], [8.712, 9.244, 16.283], [8.168, 3.974, 21.826], [3.049, 1.309, 17.588], [6.755, 5.723, 22.306], [1.504, 2.226, 22.303], [1.806, 2.415, 20.172], [1.511, 5.695, 20.26], [4.126, 6.103, 19.674], [1.506, 9.225, 22.301], [4.749, 9.306, 13.775], [0.066, 2.223, 23.83], [3.057, 0.034, 19.282], [7.355, 1.797, 14.826], [2.874, 9.228, 23.775], [2.872, 5.729, 23.777], [4.168, 0.473, 23.406], [7.796, 4.098, 19.525], [4.09, 8.709, 19.264], [3.765, 3.357, 19.992], [5.818, 8.639, 15.364], [9.438, 5.351, 19.692], [6.821, 5.759, 20.243], [4.225, 8.59, 16.813], [2.918, 7.475, 21.818], [7.771, 7.455, 18.474], [5.313, 5.722, 23.828], [2.698, 4.13, 18.512], [8.123, 5.726, 23.782], [7.087, 2.265, 20.209], [5.774, 7.396, 19.543], [0.388, 3.976, 22.016], [6.677, 9.084, 20.189], [0.389, 7.475, 22.015], [0.067, 9.225, 23.828], [9.419, 7.474, 23.408], [1.719, 9.279, 20.21], [5.625, 9.946, 17.593], [9.218, 7.396, 19.796], [0.273, 4.118, 17.395], [4.146, 5.304, 17.677], [4.167, 3.972, 23.406], [8.169, 0.475, 21.824], [7.396, 8.526, 11.313], [8.125, 2.226, 23.783], [8.17, 7.474, 21.824], [7.579, 9.446, 17.909], [5.371, 3.918, 18.74], [6.756, 2.225, 22.308], [3.833, 10.35, 15.405], [9.602, 2.72, 19.629], [4.427, 3.865, 16.171], [2.918, 0.475, 21.82], [5.64, 0.475, 22.016], [9.421, 0.473, 23.407], [0.39, 0.475, 22.012], [1.504, 5.726, 22.302], [2.383, 7.4, 19.497], [5.315, 2.224, 23.833], [6.756, 9.224, 22.306], [8.692, 0.998, 19.863], [5.642, 7.474, 22.015], [9.418, 3.974, 23.41], [8.124, 9.227, 23.781], [0.676, 4.044, 19.314], [2.916, 3.975, 21.822], [0.066, 5.725, 23.831], [2.416, 9.418, 17.507], [7.436, 7.032, 14.865], [5.563, 7.602, 12.88], [7.03, 4.864, 14.317], [0.38, 7.501, 18.713], [9.2, 0.284, 14.601], [9.342, 4.482, 16.475], [9.368, 3.508, 14.966], [7.813, 0.938, 18.073], [2.407, 0.769, 16.029], [2.423, 2.371, 15.18], [5.415, 6.958, 17.5], [5.638, 1.891, 17.407], [10.121, 2.651, 10.919], [9.345, 6.199, 16.092], [7.779, 3.334, 14.086], [4.411, 1.531, 19.649], [0.511, 8.086, 16.519], [9.167, 9.558, 19.368], [0.82, 0.092, 15.631], [7.945, 3.078, 12.284], [3.467, 4.492, 12.137]]}, "structure_after_r2SCAN": {"cell_angstrom": [10.5, 10.5, 29.0], "elements": "O O O O O O O O O Si O O Si Si O Si Si Si O O O O O O O Si O O O O O Si O O O O O O O O O O Si Si Si O Si O O O Si O O O Si Si O O Si Si Si O Si O Si Si O O Si O Si Si O Hf O O O O O O O Hf Hf O O O Hf Hf O Hf O O O Hf Hf O Hf O O O Hf O O O O O O Hf O O O O Hf O O Hf O Hf Hf O O O O Hf O Hf O O O O O Hf O Hf Hf O Hf Hf O Hf O Hf O O O La O O O La Ge O O Ge O O La O O Ge O La O O O Ge", "tags": "1001000100101011101011011101100011011110001100100000001011101111101100002221211212211121211222111111121212112122211111221221121112222212212221221111111111111111111111", "positions_angstrom": [[2.142, 2.432, 10.011], [7.977, 2.748, 6.794], [0.426, 9.484, 7.377], [9.308, 8.31, 13.738], [2.584, 2.646, 5.667], [4.185, 0.449, 6.128], [9.515, 9.741, 5.19], [1.355, 1.47, 12.319], [2.039, 4.202, 7.693], [7.746, 1.691, 7.99], [0.635, 9.546, 12.563], [6.371, 1.012, 7.533], [2.54, 1.003, 9.378], [0.568, 9.525, 5.75], [6.362, 10.374, 12.718], [5.33, 5.166, 9.634], [3.328, 3.666, 14.784], [9.56, 9.828, 8.164], [4.873, 8.686, 10.538], [1.297, 8.131, 5.253], [8.912, 6.243, 9.832], [4.093, 0.638, 9.582], [8.597, 4.931, 5.553], [1.196, 6.135, 9.503], [7.804, 2.318, 9.531], [1.155, 2.701, 11.272], [0.085, 3.268, 6.165], [0.057, 7.213, 11.508], [6.014, 6.378, 10.453], [8.351, 9.051, 7.409], [9.152, 0.88, 7.994], [5.559, 10.349, 6.786], [3.229, 9.999, 12.463], [1.74, 4.099, 11.835], [2.138, 6.81, 7.428], [1.718, 10.402, 10.26], [9.915, 8.68, 9.406], [6.541, 0.073, 10.008], [2.65, 5.213, 14.845], [9.245, 4.48, 8.137], [2.243, 1.184, 7.819], [7.773, 6.522, 7.504], [10.325, 7.105, 9.911], [2.712, 6.596, 13.94], [9.147, 3.828, 6.628], [1.614, 5.299, 5.37], [7.26, 10.15, 11.402], [8.038, 7.598, 5.167], [1.598, 0.23, 5.417], [6.657, 4.666, 8.764], [1.607, 3.85, 6.175], [4.051, 5.562, 8.687], [10.165, 6.702, 6.533], [6.602, 9.758, 5.646], [8.558, 2.224, 10.981], [1.216, 6.734, 6.093], [4.039, 3.538, 13.318], [3.572, 7.772, 14.642], [5.137, 9.919, 9.526], [2.69, 1.112, 6.25], [6.01, 7.75, 11.27], [3.292, 6.18, 12.472], [0.116, 8.036, 12.86], [1.195, 7.244, 13.855], [1.806, 10.444, 11.913], [8.066, 5.465, 8.684], [4.627, 4.185, 10.735], [8.585, 0.619, 11.488], [8.619, 6.443, 6.131], [5.19, 9.317, 8.018], [2.451, 5.576, 8.441], [8.099, 9.102, 5.797], [5.693, 4.036, 21.633], [4.223, 7.536, 23.02], [2.927, 2.289, 23.395], [2.777, 7.015, 17.168], [5.37, 9.286, 23.446], [7.97, 4.048, 17.166], [8.703, 9.336, 16.038], [8.222, 4.037, 21.443], [3.081, 1.452, 17.384], [6.809, 5.786, 21.924], [1.558, 2.289, 21.92], [1.867, 2.481, 19.807], [1.553, 5.748, 19.886], [4.137, 6.13, 19.299], [1.56, 9.288, 21.918], [4.798, 9.411, 13.609], [0.121, 2.286, 23.447], [3.162, 0.192, 19.025], [7.119, 1.93, 14.774], [2.928, 9.291, 23.393], [2.926, 5.792, 23.394], [4.223, 0.536, 23.023], [7.852, 4.155, 19.162], [4.093, 8.744, 18.884], [3.832, 3.494, 19.612], [5.887, 8.852, 15.219], [9.488, 5.399, 19.276], [6.91, 5.847, 19.864], [4.22, 8.726, 16.574], [2.973, 7.538, 21.436], [7.778, 7.515, 18.032], [5.368, 5.785, 23.445], [2.719, 4.212, 18.12], [8.177, 5.789, 23.399], [7.161, 2.311, 19.82], [5.766, 7.407, 19.163], [0.443, 4.039, 21.634], [6.692, 9.101, 19.786], [0.444, 7.538, 21.632], [0.121, 9.288, 23.446], [9.474, 7.538, 23.026], [1.774, 9.377, 19.848], [5.573, 10.129, 17.393], [9.171, 7.441, 19.418], [0.322, 4.08, 17.016], [4.109, 5.392, 17.267], [4.222, 4.035, 23.024], [8.223, 0.538, 21.441], [7.459, 8.534, 11.199], [8.179, 2.29, 23.4], [8.224, 7.537, 21.441], [7.507, 9.541, 17.631], [5.414, 4.049, 18.367], [6.81, 2.288, 21.925], [3.828, 10.449, 15.171], [9.678, 2.776, 19.266], [4.494, 3.85, 15.895], [2.972, 0.538, 21.437], [5.695, 0.538, 21.633], [9.475, 0.536, 23.024], [0.444, 0.538, 21.629], [1.558, 5.789, 21.92], [2.373, 7.486, 19.157], [5.369, 2.287, 23.45], [6.811, 9.287, 21.923], [8.775, 1.065, 19.488], [5.697, 7.537, 21.632], [9.473, 4.037, 23.027], [8.178, 9.29, 23.398], [0.732, 4.096, 18.936], [2.97, 4.038, 21.439], [0.12, 5.788, 23.448], [2.413, 9.613, 17.154], [7.416, 7.117, 14.768], [5.66, 7.655, 12.828], [6.984, 4.948, 14.156], [0.375, 7.586, 18.41], [9.168, 0.477, 14.511], [9.383, 4.473, 16.142], [9.304, 3.411, 14.686], [7.934, 1.001, 17.682], [2.388, 0.795, 15.888], [2.372, 2.41, 15.017], [5.419, 7.017, 17.129], [5.771, 2.037, 17.025], [10.094, 2.741, 10.853], [9.397, 6.181, 15.775], [7.64, 3.387, 13.934], [4.49, 1.672, 19.427], [0.443, 8.206, 16.228], [9.15, 9.592, 19.054], [0.759, 0.214, 15.438], [7.838, 3.033, 12.178], [3.453, 4.492, 12.001]]}, "run_times": ["melt and quench of 2 cells with the learned potential PET-MAD, 64 runs (166 atoms): 2,904 to 7,029 s each on 4 vCPUs (AMD EPYC, Intel Xeon).", "r²SCAN relaxation, 128 runs (166 atoms): 100 to 1,535 s each on 16 vCPUs (AMD EPYC, Intel Xeon).", "HSE06 single point, 4 runs (166 atoms): 404 to 807 s each on 16 vCPUs (AMD EPYC, Intel Xeon)."]}